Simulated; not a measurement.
{"formula": "Ag4SF", "space_group": "P-1", "property": "elastic stiffness", "method": {"name": "r²SCAN, from the stresses under strains of about 1% with the atoms relaxed, at 0 K", "program": "dft", "known_error": "In our tests of r²SCAN on semiconductors and insulators without moments, the bulk modulus was typically 6% from the measured one (167 crystals), and the shear modulus 4%, mostly too high (57). The strained cells have tetrahedra with Blöchl's correction."}, "notes": ["The constants are the independent ones, in Voigt's notation, with x along a and y in the plane of a and b.", "The first three moduli are a polycrystal's, as Hill's means of Reuss's and Voigt's bounds, and they give the sound speeds and the Debye temperature. The hydrostatic bulk modulus is a single crystal's, in the limit of zero pressure. The minimum conductivity is Cahill's estimate of what vibrations alone would carry in the same solid fully disordered, at high temperature, and isn't the crystal's.", "An elastically stable crystal can still have unstable vibrations.", "The remaining notes are on the crystal's structure and ground state.", "r²SCAN puts Cu's and Ag's filled d levels too high, so such a compound's gap is typically 0.6 to 1.1 eV too narrow, and can close."], "caution": "Some of these results are doubtful; see the notes after them.", "structure": {"cell": {"a": 6.094, "b": 6.18, "c": 6.79, "alpha": 64.32, "beta": 73.22, "gamma": 63.03}, "sites": [["Ag", "2i", 0.0236, 0.2287, 0.1114], ["Ag", "2i", 0.0691, 0.2339, 0.6889], ["Ag", "2i", 0.3118, 0.8361, 0.4829], ["Ag", "2i", 0.3629, 0.7828, 0.0147], ["S", "2i", 0.2783, 0.3002, 0.2865], ["F", "2i", 0.3477, 0.4232, 0.7201]], "relaxed_in": "r²SCAN", "starting_structure": "a calculated one from the Alexandria database"}, "values": {"bulk_modulus_GPa": 67.8, "shear_modulus_GPa": 13.1, "young_modulus_GPa": 36.9, "poisson_ratio": 0.41, "elastically_stable": true, "elastic_constants_GPa": {"C11": 73.3, "C12": 56.8, "C13": 56.7, "C22": 114, "C23": 74.4, "C33": 93.1, "C44": 16.6, "C55": 14.6, "C66": 14.2, "C14": 1.4, "C15": -4.6, "C16": 1.1, "C24": -12.2, "C25": -10.1, "C26": -1.9, "C34": 4.3, "C35": -14.3, "C36": -5.4, "C45": -4.8, "C46": -4.0, "C56": 3.3}, "density_g_per_cm3": 7.85, "hydrostatic_bulk_modulus_GPa": 62.6, "bulk_modulus_bounds_GPa": [62.6, 72.9], "shear_modulus_bounds_GPa": [11.0, 15.2], "universal_anisotropy_index": 2.1, "bulk_over_shear_modulus": 5.17, "young_moduli_along_x_y_z_GPa": [33.0, 35.2, 28.4], "linear_compressibilities_along_x_y_z_per_TPa": [8.35, 2.47, 5.13], "longitudinal_sound_speed_km_per_s": 3.29, "transverse_sound_speed_km_per_s": 1.29, "mean_sound_speed_km_per_s": 1.46, "debye_temperature_K": 170, "minimum_lattice_thermal_conductivity_W_per_m_K": 0.49}, "ground_state": {"method": "r²SCAN", "program": "dft", "energy_above_hull_meV_per_atom": 29, "magnetic_order": "none"}, "notes_on_the_results": {"notes": ["The crystal is so anisotropic that its polycrystal's shear modulus, and what follows from that, is only a rough guide."]}, "run_times": {"this_property": ["r²SCAN relaxation in a fixed cell for the elastic constants, 12 runs (12 atoms, 900 k-points): from 31 s (4 steps) to 2.1 min (5 steps) on 16 vCPUs, summing to 16 min."]}}